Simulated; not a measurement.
{"formula": "RbCu(SeO4)2", "space_group": "C2/m", "property": "Bader charges", "method": {"name": "r²SCAN, with Bader's analysis of the density", "program": "our DFT code", "known_error": "In our tests on over 100 crystals, our DFT code's and VASP's mean charges of an element differed by 0.01 e in the median, and by about 0.3 e at most, in perchlorates, where our DFT code's match a calculation with all the electrons."}, "notes": ["Sites are numbered by element in the order of the structure's list, and are given only where an element's atoms differ by 0.05 e or more.", "A Bader charge is not an oxidation state: in a salt it's usually smaller, and in an alloy it also counts how the atoms share the space.", "Our own script averages the atoms' charges, and gives any maximum of the density on a bond between two like atoms of a non-metal or metalloid to those atoms.", "The remaining notes are on the crystal's structure and ground state.", "In our tests on oxides and fluorides of Cu or Ag that is beyond divalent, the gap in r²SCAN was typically 45 to 65% narrower than HSE06's, which may itself be too wide."], "structure": {"cell": {"a": 10.728, "b": 5.139, "c": 7.524, "beta": 117.06}, "sites": [["Rb", "2a", 0, 0, 0], ["Cu", "2d", 0, 0.5, 0.5], ["Se", "4i", 0.1905, 0, 0.6455], ["O", "4i", 0.1793, 0, 0.4249], ["O", "4i", 0.3441, 0, 0.8337], ["O", "8j", 0.105, 0.2562, 0.6861]], "relaxed_in": "r²SCAN", "starting_structure": "a calculated one, made by putting other elements into a structure from the Materials Project or the Crystallography Open Database and relaxing it with the learned potential PET-OMat"}, "values": {"mean_charges_e": {"Rb": 0.93, "Cu": 1.38, "Se": 2.92, "O": -1.02}, "charges_of_unlike_sites_e": {"O1": -1.07, "O2": -1.03, "O3": -0.99}, "mean_basin_volumes_Å3": {"Rb": 26.8, "Cu": 10.8, "Se": 8.0, "O": 16.1}}, "ground_state": {"method": "r²SCAN", "program": "our DFT code", "energy_above_hull_meV_per_atom": 50, "magnetic_order": "none"}, "run_times": {"this_property": ["Our DFT code, r²SCAN single point with Bader charges (12 atoms, 192 k-points): 35 s on 4 vCPUs (Intel Xeon)."]}}